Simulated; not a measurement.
{"formula": "YIn(AsO4)2", "space_group": "I-4m2", "property": "electronic permittivity and Born charges", "method": {"name": "HSE06 perturbation theory, with the ions held, on the structure from r²SCAN", "program": "dft", "known_error": "In our tests of HSE06 on 19 crystals without moments, the electronic permittivity was typically 2% from the measured one, and at worst 35% too low."}, "notes": ["The indices and the reflectance, at normal incidence, hold well below the gap and above the vibrations, and the polarisability is by Clausius and Mossotti's relation. A single permittivity is a mean over directions, and the single index and the reflectance follow from the mean electronic permittivity. The principal indices are listed lowest first, and the birefringence is their spread.", "Tensors have x along a and y in the plane of a and b, and a Born tensor is that of the atom at its site's listed position, with a row for each direction of the field. An element's sites are numbered in the structure's order.", "The structure's stability wasn't tested in HSE06.", "The remaining notes are on the crystal's structure and ground state.", "The gap in r²SCAN is typically 20 to 30% too narrow, by our tests."], "values": {"electronic_permittivity": 3.38, "refractive_index": 1.84, "principal_refractive_indices": [1.796, 1.796, 1.919], "birefringence": 0.123, "reflectance_below_the_gap": 0.087, "electronic_polarisability_Å3_per_formula_unit": 16.0, "electronic_permittivity_tensor": [[3.23, 0, 0], [0, 3.23, 0], [0, 0, 3.68]], "born_charges_e": [{"site": "Y", "mean": 3.96, "tensor": [[3.88, 0, 0], [0, 3.88, 0], [0, 0, 4.13]]}, {"site": "In", "mean": 3.95, "tensor": [[3.83, 0, 0], [0, 3.83, 0], [0, 0, 4.19]]}, {"site": "As1", "mean": 3.55, "tensor": [[3.29, 0, 0], [0, 3.29, 0], [0, 0, 4.08]]}, {"site": "As2", "mean": 3.6, "tensor": [[3.29, 0, 0], [0, 3.29, 0], [0, 0, 4.2]]}, {"site": "O1", "mean": -1.88, "tensor": [[-2.46, 0, -0.54], [0, -1.08, 0], [-0.31, 0, -2.11]]}, {"site": "O2", "mean": -1.88, "tensor": [[-2.5, 0, -0.51], [0, -1.11, 0], [-0.46, 0, -2.04]]}]}, "structure": {"cell": {"a": 6.975, "c": 6.228}, "sites": [["Y", "2a", 0, 0, 0], ["In", "2c", 0, 0.5, 0.25], ["As", "2b", 0, 0, 0.5], ["As", "2d", 0, 0.5, 0.75], ["O", "8i", 0.1842, 0, 0.6769], ["O", "8i", 0.3198, 0, 0.0698]], "relaxed_in": "r²SCAN", "starting_structure": "a calculated one, made by putting other elements into a structure from the Materials Project or the Crystallography Open Database and relaxing it with the learned potential PET-OMat"}, "ground_state": {"method": "r²SCAN", "program": "dft", "energy_above_hull_meV_per_atom": 27, "magnetic_order": "none"}, "run_times": {"this_property": ["HSE06 single point (12 atoms, 3×3×3 k-mesh): 9 s on 16 vCPUs (Intel Xeon).", "HSE06 DFPT permittivity and Born charges with their ground state (12 atoms, 3×3×3 k-mesh, further k-points of its own for the field's response): 46 s on 16 vCPUs (Intel Xeon).", "Together these used 15 vCPU-minutes."]}}